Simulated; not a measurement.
{"formula": "Y8C3O2", "space_group": "C2/m", "property": "Bader charges", "method": {"name": "r²SCAN, with Bader's analysis of the density", "program": "our DFT code", "known_error": "In our tests on over 100 crystals, our DFT code's and VASP's mean charges of an element differed by 0.01 e in the median, and by about 0.3 e at most, in perchlorates, where our DFT code's match a calculation with all the electrons."}, "notes": ["Sites are numbered by element in the order of the structure's list, and are given only where an element's atoms differ by 0.05 e or more.", "A Bader charge is not an oxidation state: in a salt it's usually smaller, and in an alloy it also counts how the atoms share the space.", "Our own script averages the atoms' charges, and gives any maximum of the density on a bond between two like atoms of a non-metal or metalloid to those atoms.", "Electrons between the atoms, as in an electride, count as an atom's unless the density has a maximum there."], "structure": {"cell": {"a": 12.26, "b": 7.145, "c": 6.229, "beta": 109.34}, "sites": [["Y", "4i", 0.1187, 0, 0.7421], ["Y", "4i", 0.3778, 0, 0.2757], ["Y", "8j", 0.1221, 0.2382, 0.2593], ["C", "2a", 0, 0, 0], ["C", "4h", 0, 0.2543, 0.5], ["O", "4i", 0.2476, 0, 0.4864]], "relaxed_in": "r²SCAN", "starting_structure": "a calculated one from the Alexandria database"}, "values": {"mean_charges_e": {"Y": 1.52, "C": -2.39, "O": -1.56}, "charges_of_unlike_sites_e": {"Y1": 1.55, "Y2": 1.43, "Y3": 1.54, "C1": -2.44, "C2": -2.37}, "mean_basin_volumes_Å3": {"Y": 18.2, "C": 20.4, "O": 15.0}, "electrons_outside_the_atoms_per_formula_unit": 1.83}, "ground_state": {"method": "r²SCAN", "program": "our DFT code", "energy_above_hull_meV_per_atom": 34, "magnetic_order": "none"}, "notes_on_the_results": {"notes": ["The density has maxima away from the nuclei, whose 1.83 electrons per formula unit belong to no atom.", "The basins leave out 8% of the cell, where the density is under 0.001 electrons per bohr³ or belongs to no atom."]}, "run_times": {"this_property": ["Our DFT code, r²SCAN single point with Bader charges (13 atoms, 384 k-points): 16 s on 16 vCPUs (AMD EPYC)."]}}